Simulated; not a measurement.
{"material": "amorphous SiO₂/largely crystalline HfO₂ with an oxide layer of Ra, at 3.6×10¹⁴ cations/cm²", "family": "thinner and thicker dipole layers between amorphous silica and largely crystalline hafnia", "design": {"dopant": "Ra", "codopant": null, "share": 50, "cations": 4}, "added_cations_1e14_per_cm2": {"Ra": 3.63}, "method": "Learned potentials made this structure. NEP89 quenched the two films, and PET-MAD relaxed them, and then, with every mass set to 25 u, melted the middle of the stack at 5000 K, held it at 3200 K for 4.5 ps, cooled it to 1400 K in 9 ps and then to 100 K, and relaxed it. r²SCAN at 500 eV (PAW, Γ point, dipole correction) then relaxed it for up to 12 steps, towards 0.12 eV/Å. Atoms tagged 0 stayed where the potentials put them, and those tagged 2 moved as one body. The undoped stacks' and crystalline oxides' values were calculated beforehand in the DFT code, with the same PAW files. A threshold shift is the vacuum step of a blank, which is the same stack with a layer of HfO₂, less this stack's. The blank's layer has as many cations as this one. What HSE06 adds to the blank is taken from a blank with eight. No cell was tested for whether bonds still join the silica to the hafnia.", "check_against_measurements": "At this dose the method failed its check. With La, Al and Y, mean shifts from the blank were 0.165 V off, where predicting no shift gives 0.166, though the three came out in the measured order. From the stack with no layer, which wasn't the check's zero, they were 0.05 V off. The measured values were interpolated or scaled from other doses, and the other elements and quantities are unchecked at this one. No measured shift was compared for Ra.", "limits": "There is no silicon channel, gate metal or fixed charge, and the layer was put at the interface by hand. The potentials have no explicit long-range electrostatics. PET-MAD's energies favour large dipoles more than r²SCAN's do, so it probably exaggerates differences between layers. The slab's free faces can set its gap. The melt's height is fixed by an assumed volume for each oxide, which the added thickness mostly repeats.", "note": "This is one small glass. Its step scatters from glass to glass by 0.6 to 1.2 V, depending on the layer, so only the mean of many is a prediction. A state's shares are as the DFT code divides it among the atoms, and another division would give other shares.", "zero_of_the_shifts": "The blank only adds HfO₂ to HfO₂, which should shift nothing, yet its vacuum step lies 0.21 ± 0.05 V from that of the stack with no layer, for an unknown cause. So the zero of these shifts is unsure by about that much, and those from the blank were mostly more negative than the measured ones.", "threshold_shift_of_all_cells_V": {"mean": -0.875, "standard_error": 0.082, "cells": 128, "mean_from_the_stack_with_no_layer": -0.662}, "r2SCAN": {"vacuum_step_hafnia_less_silica_eV": -0.578, "slab_gap_eV": 4.313, "highest_filled_state_shares": {"O": 0.93, "Si": 0.0, "Hf": 0.05, "Ra": 0.03}, "lowest_empty_state_shares": {"O": 0.66, "Si": 0.09, "Hf": 0.08, "Ra": 0.17}, "threshold_shift_V": -1.668, "largest_force_left_eV_per_angstrom": 0.097, "dopants": {"Ra": {"effective_coordination_number": 5.83, "oxygen_bond_angstrom": 2.816, "share_of_its_oxygens_on_Si": 0.57, "share_of_its_oxygens_on_Hf": 0.57}}, "Si_O_Si_bridges": 44, "oxygens_on_one_Si": 8, "O_O_bonds": 0}, "structure_from_the_learned_potentials": {"cell_angstrom": [10.5, 10.5, 28.0], "elements": "O O O O Si Si O Si Si Si Si O O Si O O O O Si O O O Si O O O Si Si O Si Si Si Si O O O O Si O O O Si O Si O O O O Si O O O O O O Si Si O Si O O O O O Si O O O O Si O O Hf O O O O O O O O O O O O O O Hf O Hf O Hf O O Hf O O O O O Hf Hf O Hf O O O O O Hf O Hf Hf Hf O Hf O Hf O Hf O O O O O O Hf Hf Hf O Hf O O O Hf Hf Hf O O O O Hf Hf O O Ra O Ra Ra O O Ra", "tags": "11100110101111110100100100100100010101110111101110000011010011101010010111211112112221122211221212112121222222211222121212121112221211212112111211111111", "positions_angstrom": [[1.576, 4.98, 11.015], [2.091, 5.629, 15.542], [9.927, 3.899, 12.096], [1.158, 9.436, 7.112], [10.282, 9.322, 7.918], [5.538, 4.077, 15.449], [4.005, 1.562, 12.306], [3.871, 9.848, 6.426], [1.056, 3.868, 12.039], [7.702, 5.45, 6.378], [3.831, 0.207, 9.306], [4.423, 7.072, 10.703], [0.612, 6.911, 9.665], [2.06, 9.089, 12.825], [8.374, 1.783, 12.437], [8.16, 3.417, 10.151], [6.388, 6.367, 6.178], [1.752, 0.167, 12.741], [8.786, 3.986, 8.771], [4.925, 8.612, 6.256], [10.269, 4.514, 9.09], [4.45, 1.598, 8.748], [5.206, 7.167, 6.939], [0.958, 8.344, 11.839], [5.641, 7.363, 8.504], [8.546, 9.056, 5.338], [4.786, 8.573, 11.205], [4.771, 2.083, 7.234], [7.656, 3.997, 5.643], [1.055, 5.364, 9.537], [1.164, 9.407, 5.5], [3.706, 4.853, 7.834], [9.131, 0.048, 5.741], [4.831, 4.95, 9.065], [3.899, 6.18, 6.899], [8.897, 4.876, 14.618], [9.299, 10.493, 7.371], [7.631, 5.182, 13.729], [7.342, 4.133, 12.533], [6.48, 2.768, 15.455], [9.624, 7.906, 7.458], [10.495, 8.114, 10.546], [3.664, 8.867, 12.345], [7.502, 7.319, 11.569], [4.889, 9.801, 10.175], [0.422, 7.996, 5.092], [2.582, 0.496, 10.27], [6.868, 6.236, 10.531], [5.462, 6.3, 9.696], [3.931, 3.467, 7.003], [6.352, 2.299, 7.102], [4.395, 0.877, 6.191], [0.125, 0.099, 5.034], [2.744, 9.601, 5.241], [7.742, 6.682, 13.041], [2.58, 1.212, 11.762], [9.46, 7.758, 5.822], [8.964, 7.839, 11.098], [7.792, 2.586, 6.448], [8.871, 6.288, 5.602], [5.572, 4.581, 16.998], [6.333, 8.472, 11.816], [6.261, 5.319, 14.634], [8.246, 1.367, 5.459], [8.459, 3.207, 11.74], [8.867, 2.793, 7.66], [1.48, 2.398, 11.606], [2.251, 5.004, 8.533], [7.91, 5.144, 7.983], [2.438, 4.151, 14.931], [3.472, 9.816, 8.014], [10.428, 9.371, 9.53], [1.828, 2.392, 17.629], [3.145, 7.756, 17.301], [1.398, 9.432, 22.963], [5.612, 2.554, 18.904], [0.396, 9.436, 19.109], [5.855, 7.547, 17.228], [3.023, 4.149, 17.482], [6.641, 5.934, 22.965], [3.096, 9.42, 19.302], [0.318, 5.957, 19.044], [1.713, 7.682, 21.146], [9.456, 9.437, 22.913], [9.452, 5.941, 22.92], [8.168, 4.178, 17.405], [8.396, 0.794, 17.126], [5.493, 0.684, 22.534], [4.243, 4.192, 20.953], [8.085, 5.938, 21.443], [5.651, 5.904, 19.142], [4.5, 7.685, 18.849], [4.243, 0.684, 20.948], [6.968, 4.186, 21.15], [7.11, 5.974, 17.73], [6.967, 0.686, 21.149], [3.09, 5.977, 19.268], [4.199, 5.944, 22.911], [8.343, 5.976, 19.312], [1.653, 4.252, 13.483], [5.497, 4.186, 22.537], [4.503, 0.679, 18.807], [6.967, 7.686, 21.152], [4.426, 4.222, 18.883], [1.716, 0.684, 21.146], [9.495, 0.686, 20.959], [9.455, 2.436, 22.914], [6.642, 9.436, 22.965], [1.713, 4.188, 21.14], [2.831, 9.434, 21.429], [4.2, 9.437, 22.902], [9.685, 0.653, 18.785], [1.83, 9.459, 17.705], [0.25, 0.684, 22.54], [9.494, 4.188, 20.96], [5.492, 7.685, 22.538], [0.336, 2.398, 19.032], [0.251, 4.185, 22.541], [8.399, 7.567, 17.215], [0.248, 7.683, 22.544], [8.36, 9.446, 19.139], [1.397, 5.931, 22.964], [5.865, 0.701, 17.253], [1.398, 2.438, 22.957], [0.499, 4.197, 17.273], [3.114, 2.399, 19.298], [7.089, 2.331, 17.547], [2.833, 5.936, 21.432], [8.083, 9.436, 21.442], [4.2, 2.437, 22.902], [9.701, 4.161, 18.829], [6.641, 2.436, 22.961], [5.6, 9.4, 18.903], [0.596, 0.624, 17.192], [8.085, 2.436, 21.44], [9.711, 7.722, 18.819], [2.832, 2.437, 21.427], [3.089, 0.634, 17.365], [8.324, 2.358, 19.25], [9.495, 7.683, 20.959], [0.638, 7.73, 17.209], [1.796, 5.888, 17.629], [6.973, 9.424, 17.262], [4.242, 7.684, 20.95], [6.586, 9.349, 15.338], [9.858, 2.324, 14.851], [1.982, 8.503, 14.29], [10.24, 7.169, 14.778], [6.138, 0.849, 13.532], [4.075, 4.001, 14.765], [1.872, 2.761, 15.541], [4.522, 7.63, 14.938]]}, "structure_after_r2SCAN": {"cell_angstrom": [10.5, 10.5, 28.0], "elements": "O O O O Si Si O Si Si Si Si O O Si O O O O Si O O O Si O O O Si Si O Si Si Si Si O O O O Si O O O Si O Si O O O O Si O O O O O O Si Si O Si O O O O O Si O O O O Si O O Hf O O O O O O O O O O O O O O Hf O Hf O Hf O O Hf O O O O O Hf Hf O Hf O O O O O Hf O Hf Hf Hf O Hf O Hf O Hf O O O O O O Hf Hf Hf O Hf O O O Hf Hf Hf O O O O Hf Hf O O Ra O Ra Ra O O Ra", "tags": "11100110101111110100100100100100010101110111101110000011010011101010010111211112112221122211221212112121222222211222121212121112221211212112111211111111", "positions_angstrom": [[1.516, 4.972, 11.035], [1.857, 5.554, 15.573], [9.855, 3.888, 12.099], [1.158, 9.436, 7.112], [10.282, 9.322, 7.918], [5.383, 4.036, 15.458], [3.923, 1.576, 12.216], [3.871, 9.848, 6.426], [0.977, 3.833, 12.036], [7.702, 5.45, 6.378], [3.816, 0.21, 9.311], [4.366, 7.078, 10.665], [0.579, 6.896, 9.657], [1.988, 9.081, 12.828], [8.313, 1.747, 12.404], [8.142, 3.427, 10.14], [6.388, 6.367, 6.178], [1.7, 0.153, 12.67], [8.786, 3.986, 8.771], [4.925, 8.612, 6.256], [10.275, 4.5, 9.058], [4.45, 1.598, 8.748], [5.206, 7.167, 6.939], [0.901, 8.308, 11.845], [5.641, 7.363, 8.504], [8.546, 9.056, 5.338], [4.729, 8.558, 11.232], [4.771, 2.083, 7.234], [7.656, 3.997, 5.643], [1.044, 5.353, 9.543], [1.164, 9.407, 5.5], [3.706, 4.853, 7.834], [9.131, 0.048, 5.741], [4.829, 4.948, 9.054], [3.899, 6.18, 6.899], [8.773, 4.849, 14.635], [9.299, 10.493, 7.371], [7.521, 5.142, 13.726], [7.267, 4.106, 12.514], [6.285, 2.698, 15.484], [9.624, 7.906, 7.458], [10.451, 8.092, 10.548], [3.604, 8.825, 12.38], [7.453, 7.301, 11.585], [4.833, 9.794, 10.21], [0.422, 7.996, 5.092], [2.515, 0.487, 10.2], [6.821, 6.221, 10.544], [5.435, 6.304, 9.697], [3.931, 3.467, 7.003], [6.352, 2.299, 7.102], [4.395, 0.877, 6.191], [0.125, 0.099, 5.034], [2.744, 9.601, 5.241], [7.69, 6.645, 13.048], [2.495, 1.211, 11.69], [9.46, 7.758, 5.822], [8.911, 7.821, 11.086], [7.792, 2.586, 6.448], [8.871, 6.288, 5.602], [5.357, 4.556, 17.002], [6.277, 8.447, 11.833], [6.134, 5.248, 14.616], [8.246, 1.367, 5.459], [8.401, 3.182, 11.742], [8.867, 2.793, 7.66], [1.405, 2.397, 11.506], [2.251, 5.004, 8.533], [7.91, 5.144, 7.983], [2.267, 4.086, 14.973], [3.472, 9.816, 8.014], [10.405, 9.352, 9.528], [1.6, 2.319, 17.665], [2.91, 7.673, 17.344], [1.153, 9.355, 23.0], [5.374, 2.503, 18.926], [0.163, 9.364, 19.144], [5.627, 7.486, 17.282], [2.807, 4.081, 17.516], [6.396, 5.856, 23.002], [2.849, 9.346, 19.343], [0.084, 5.874, 19.077], [1.468, 7.604, 21.183], [9.211, 9.359, 22.95], [9.207, 5.864, 22.957], [7.94, 4.105, 17.45], [8.183, 0.734, 17.162], [5.248, 0.607, 22.571], [3.998, 4.114, 20.99], [7.84, 5.86, 21.481], [5.42, 5.832, 19.19], [4.265, 7.616, 18.877], [3.998, 0.607, 20.985], [6.723, 4.109, 21.187], [6.884, 5.914, 17.772], [6.722, 0.608, 21.186], [2.847, 5.9, 19.307], [3.954, 5.867, 22.948], [8.109, 5.906, 19.356], [1.57, 4.164, 13.485], [5.252, 4.108, 22.574], [4.27, 0.612, 18.845], [6.722, 7.608, 21.189], [4.202, 4.163, 18.915], [1.471, 0.607, 21.183], [9.25, 0.608, 20.996], [9.21, 2.358, 22.952], [6.397, 9.358, 23.003], [1.468, 4.11, 21.177], [2.586, 9.356, 21.467], [3.955, 9.359, 22.94], [9.454, 0.576, 18.817], [1.598, 9.378, 17.744], [0.005, 0.606, 22.578], [9.249, 4.11, 20.998], [5.247, 7.608, 22.575], [0.101, 2.315, 19.079], [0.006, 4.107, 22.578], [8.177, 7.484, 17.252], [0.003, 7.605, 22.581], [8.126, 9.37, 19.182], [1.152, 5.853, 23.001], [5.644, 0.628, 17.324], [1.152, 2.36, 22.994], [0.276, 4.093, 17.328], [2.872, 2.33, 19.336], [6.857, 2.246, 17.575], [2.588, 5.858, 21.469], [7.838, 9.358, 21.479], [3.955, 2.359, 22.939], [9.464, 4.081, 18.866], [6.396, 2.358, 22.998], [5.347, 9.331, 18.953], [0.369, 0.553, 17.223], [7.84, 2.358, 21.477], [9.48, 7.646, 18.846], [2.587, 2.36, 21.465], [2.867, 0.559, 17.405], [8.081, 2.277, 19.293], [9.25, 7.605, 20.997], [0.407, 7.653, 17.26], [1.564, 5.816, 17.664], [6.739, 9.34, 17.293], [3.997, 7.606, 20.987], [6.408, 9.299, 15.388], [9.613, 2.312, 14.947], [1.853, 8.549, 14.309], [10.096, 7.161, 14.775], [5.995, 0.77, 13.475], [3.906, 3.995, 14.805], [1.693, 2.703, 15.581], [4.301, 7.493, 14.972]]}, "run_times": ["melt and quench of 2 cells with the learned potential PET-MAD, 64 runs (152 atoms): 1,861 to 4,522 s each on 4 vCPUs (AMD EPYC, Intel Xeon).", "r²SCAN relaxation, 128 runs (152 atoms): 225 to 1,373 s each on 16 vCPUs (AMD EPYC, Intel Xeon).", "HSE06 single point, 4 runs (152 atoms): 377 to 443 s each on 16 vCPUs (AMD EPYC)."]}